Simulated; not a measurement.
{"formula": "Dy2OS2", "space_group": "Pnma", "property": "point defect", "of": {"defect": "N on S's site", "site": ["S", "4c", 0.4004, 0.25, 0.0133]}, "method": {"name": "HSE06 supercell at one k-point, with the atoms held where r²SCAN left them after a search in PBEsol, and corrected for its size", "program": "VASP 6.6.1, with our DFT code for the band gap and the permittivities, and pydefect 0.10.1 for the correction", "known_error": "Only two deep acceptors' levels were checked, which were 0.06 and 0.13 eV deeper than measured; it binds localised holes less deeply than our study in r²SCAN, by up to 2 eV in the widest gaps."}, "notes": ["Charges from +1 to −1 were calculated, in a supercell of 80 atoms whose images lie 10.1 Å apart. There, at one mean-value k-point, away from Γ, VASP relaxed nine defect structures with PBEsol, and then, with r²SCAN, the best at each charge that the defect held. A relaxation stops, often at its first step in the second functional, once it is predicted to gain under 4 meV more in the first or 8 meV in the second, and that gain is counted. One that runs out of steps may have up to 50 meV left. The size correction (after Kumagai and Oba) uses a static permittivity of 15.3 to 18.1 by axis. Of two sites it is on the one that is lowest at a charge of −1, by 0.06 eV in PBEsol. Its other charges were started only there, and on another site its levels may differ.", "Only the nearest neighbours are listed, so longer bonds may be left out.", "The remaining notes are on the crystal's structure and ground state.", "Dy is calculated as trivalent, with its 4f electrons held in the core, so their moment and levels are left out. Its PAW file is pslibrary's, regenerated with an added f projector that was set by agreement with VASP.", "The gap in r²SCAN is usually too narrow, but the 4f levels that are left out, above all Pr's and Tb's, can really lie inside a wide gap, and make the real one narrower still."], "caution": "Some of these results are doubtful; see the notes after them.", "structure": {"cell": {"a": 15.536, "b": 3.796, "c": 6.727}, "sites": [["Dy", "4c", 0.0408, 0.25, 0.2054], ["Dy", "4c", 0.1645, 0.25, 0.7557], ["O", "4c", 0.0307, 0.25, 0.8689], ["S", "4c", 0.3187, 0.25, 0.5454], ["S", "4c", 0.4004, 0.25, 0.0133]], "relaxed_in": "r²SCAN", "starting_structure": "a measured one from the Crystallography Open Database"}, "values": {"host_band_gap_eV": 3.13, "stable_charges": [0, -1], "further_charges_may_be_stable": true, "transition_levels": [{"charges": "0/-1", "above_valence_band_eV": 0.75, "below_conduction_band_eV": 2.38}]}, "ground_state": {"method": "r²SCAN", "program": "our DFT code", "energy_above_hull_meV_per_atom": 12, "magnetic_order_without_4f_moments": "none"}, "notes_on_the_results": {"notes": ["VASP then ran HSE06 on three of the defect's structures and on the perfect cell, with the atoms held. Those are the states that were stable in r²SCAN or might become so, and the hybrid hasn't tested any other charge. The valence-band top is the perfect cell's highest level, moved by r²SCAN's step from its k-point to the true top, and the gap of 3.1 eV is HSE06's by our DFT code. The 4f electrons of Dy are held in the core, so any band edge, level or trapping that they would bring is left out.", "As the Fermi level rises through the gap, the defect's charge goes from 0 to −1. (0/−1) lies 0.75 eV above the valence-band top and 2.38 eV below the conduction-band bottom. No positive state was found to be stable in the gap (but no starting structure put a second hole into the first one's distortion).", "Counting from the valence-band top, the study from r²SCAN's energies, in the same gap, has (0/−1) at 0.77 eV. That study's energy at a charge of 0 isn't plain r²SCAN's, whose self-interaction tends to spread a carrier. The trapped hole's energy is taken from its orbital, as calculated in the same structure without that carrier.", "At a charge of −1, it has 3 Dy at 2.18 to 2.31 Å and 2 O at 2.93 Å, where S had 5 Dy at 2.70 to 2.95 Å and 3 O at 3.24 to 3.27 Å (of which 2 Dy are now 3.28 Å away and 1 O is now 3.59 Å away), and lies 0.5 Å off the site. At a charge of 0, with one unpaired electron and 76% of the atoms' spin on one N, it has 3 Dy at 2.27 to 2.42 Å and 2 O at 2.88 Å, where S had 5 Dy at 2.70 to 2.95 Å and 3 O at 3.24 to 3.27 Å (of which 2 Dy are now 3.43 Å away and 1 O is now 3.70 Å away), and lies 0.6 Å off the site.", "With self-interaction taken out, the study in r²SCAN traps a hole 0.77 eV from the valence-band top, at a charge of 0. Methods can differ by half an eV or more on such a carrier, even on one structure.", "HSE06 often makes so wide a gap too narrow, by a few tenths of an eV or, in the widest, by over 2 eV, so levels may lie further from one edge or both than is given, and one just inside the true gap may be missed.", "Another form of this crystal is 3 meV per atom lower, so this one may be unstable to a distortion that this supercell can't hold."]}, "run_times": {"this_property": ["Our DFT code, r²SCAN single point (20 atoms, 24 k-points): 19 s on 4 vCPUs (Intel Xeon).", "Our DFT code, HSE06 single point (20 atoms, 24 k-points): 2.0 min on 16 vCPUs (AMD EPYC).", "Our DFT code, r²SCAN single point with band energies (20 atoms, 64 k-points, bands at 4 k-points): 28 s on 4 vCPUs (Intel Xeon).", "Our DFT code, r²SCAN DFPT Γ-point phonons, permittivity and Born charges with their ground state (20 atoms, 40 k-points, 384-point k-mesh for the field's response in a reduced basis): 12 min on 16 vCPUs (AMD EPYC).", "pydefect, finite-size charge corrections, 19 runs: 1 to 4 s each on 4 vCPUs, summing to 43 s.", "Its runs, timed or not, include those on the perfect crystal, and the semilocal search for the defect's structures."]}}